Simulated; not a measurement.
{"formula": "BaGeSiS4", "space_group": "P2_1/m", "property": "dielectric response", "method": {"name": "r²SCAN perturbation theory for the field, and r²SCAN+rVV10 finite displacements for the vibrations, at 0 K", "program": "dft", "known_error": "In our tests against measurements, in r²SCAN, electronic permittivities of main-group and closed-shell compounds were typically 4% too high (65 crystals), and static ones under 20 were 4% off (85, mostly measured at room temperature)."}, "notes": ["The indices and the reflectance, at normal incidence, hold well below the gap and above the vibrations, and the polarisability is by Clausius and Mossotti's relation. A single permittivity is a mean over directions, and the single index and the reflectance follow from the mean electronic permittivity. The principal indices are listed lowest first, and the birefringence is their spread.", "Tensors have x along a and y in the plane of a and b, and a Born tensor is that of the atom at its site's listed position, with a row for each direction of the field. An element's sites are numbered in the structure's order.", "The listed frequencies are harmonic, at Γ and transverse, with each degenerate set given once. Stability away from Γ wasn't calculated.", "The remaining notes are on the crystal's structure and ground state.", "The gap in r²SCAN+rVV10 is typically 20 to 30% too narrow, by our tests."], "structure": {"cell": {"a": 7.403, "b": 6.544, "c": 7.725, "beta": 108.06}, "sites": [["Ba", "2e", 0.012, 0.25, 0.2469], ["Ge", "2e", 0.4877, 0.25, 0.2362], ["Si", "2e", 0.309, 0.25, 0.7721], ["S", "2e", 0.072, 0.25, 0.8646], ["S", "2e", 0.585, 0.25, 0.9694], ["S", "4f", 0.2856, 0.5049, 0.5933]], "relaxed_in": "r²SCAN+rVV10", "starting_structure": "a calculated one from the Alexandria database"}, "values": {"static_permittivity": 10.1, "electronic_permittivity": 5.02, "ionic_permittivity": 5.05, "refractive_index": 2.24, "principal_refractive_indices": [2.133, 2.245, 2.34], "birefringence": 0.207, "reflectance_below_the_gap": 0.147, "electronic_polarisability_Å3_per_formula_unit": 24.3, "static_permittivity_tensor": [[8.46, 0, 0.87], [0, 13.4, 0], [0.87, 0, 8.35]], "electronic_permittivity_tensor": [[4.63, 0, 0.18], [0, 5.48, 0], [0.18, 0, 4.96]], "born_charges_e": [{"site": "Ba", "mean": 2.82, "tensor": [[3.17, 0, -0.06], [0, 2.55, 0], [0.28, 0, 2.75]]}, {"site": "Ge", "mean": 2.05, "tensor": [[1.09, 0, 0.57], [0, 2.69, 0], [-0.01, 0, 2.38]]}, {"site": "Si", "mean": 2.67, "tensor": [[2.39, 0, -0.18], [0, 3.28, 0], [0.46, 0, 2.34]]}, {"site": "S1", "mean": -1.9, "tensor": [[-2.32, 0, 0.52], [0, -1.8, 0], [0.26, 0, -1.58]]}, {"site": "S2", "mean": -1.76, "tensor": [[-1.64, 0, -0.47], [0, -1.13, 0], [-0.23, 0, -2.5]]}, {"site": "S3", "mean": -1.94, "tensor": [[-1.34, -0.47, -0.19], [-0.81, -2.8, -0.25], [-0.37, -0.23, -1.69]]}], "infrared_active_frequencies_cm-1": [67, 75, 78, 113, 113, 139, 145, 154, 203, 229, 234, 257, 292, 349, 411, 486, 521, 555], "permittivity_that_each_adds": [0.76, 0.52, 0.18, 1.02, 0.21, 0.43, 0.38, 0.04, 0.13, 0.01, 0.06, 0.46, 0.22, 0.07, 0.03, 0.25, 0.13, 0.13], "other_optical_frequencies_cm-1": [59, 65, 70, 82, 94, 121, 121, 125, 136, 158, 174, 195, 224, 233, 267, 295, 342, 404, 488, 524, 560], "highest_polar_longitudinal_frequency_cm-1": 580}, "ground_state": {"method": "r²SCAN+rVV10", "program": "dft", "energy_above_hull_meV_per_atom": 30, "magnetic_order": "none"}, "notes_on_the_results": {"notes": ["Of the 5.05 that the ions add to the mean permittivity, 1.02 comes from the vibration at 113 cm⁻¹ (kinetic energy 57% Ba and 33% S), 0.76 from that at 67 cm⁻¹ (55% Ba, 26% S and 15% Ge) and 0.52 from that at 75 cm⁻¹ (87% S and 13% Ge). The polar vibrations' mean frequency, weighted by what each adds and taken over inverse squares, is 107 cm⁻¹.", "The lowest optical vibration's kinetic energy is 78% Ba and 16% Ge, and the highest one's 63% Si and 37% S.", "The structure's symmetry forbids piezoelectricity."]}, "run_times": {"this_property": ["r²SCAN+rVV10 finite-difference Γ-point phonons with their ground state (14 atoms, 40 k-points): 72 s on 16 vCPUs (AMD EPYC).", "r²SCAN DFPT permittivity and Born charges with their ground state (14 atoms, 40 k-points, further k-points of its own for the field's response): 30 s on 16 vCPUs (AMD EPYC).", "Together these used 27 vCPU-minutes."]}}